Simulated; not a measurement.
{"formula": "Ga2Si2O7", "space_group": "P2_1/c", "property": "refractive index and optical absorption", "method": {"name": "r²SCAN by independent particles, moved to HSE06's gap, without excitons, local fields, phonons or spin–orbit coupling", "program": "dft", "known_error": "In our tests on 54 crystals with direct gaps over 1.2 eV, it missed the refractive index measured below the gap by 3% on average, while Abbe numbers were about a quarter too high, and absorption near the edge was often only half the measured."}, "notes": ["The remaining notes are on the crystal's structure and ground state.", "The gap in r²SCAN is typically 20 to 30% too narrow, by our tests."], "caution": "The crystal's structure or ground state is in some doubt; see the notes after the results.", "values": {"refractive_index_at_long_wavelengths": 1.69, "electronic_permittivity": 2.86, "refractive_index_at_589_nm": 1.71, "refractive_index_at_589_nm_by_polarisation": {"nearly perpendicular to the bc plane": 1.69, "along b": 1.71, "at 6° from c": 1.72}, "birefringence_at_long_wavelengths": 0.032, "birefringence_at_589_nm": 0.033, "abbe_number": 69, "onset_of_direct_absorption_at_1_per_μm_eV": 6.09, "onset_above_band_gap_eV": 0.25, "onset_of_direct_absorption_at_10_per_μm_eV": 7.28, "direct_absorption_at_589_nm_per_μm": 0, "efficiency_of_an_ideal_solar_cell_0.5_μm_thick_by_direct_absorption_percent": 0.0}, "structure": {"cell": {"a": 4.739, "b": 9.414, "c": 5.525, "beta": 102.29}, "sites": [["Ga", "4e", 0.3487, 0.1823, 0.6462], ["Si", "4e", 0.1519, 0.6014, 0.332], ["O", "2a", 0, 0, 0], ["O", "4e", 0.103, 0.2091, 0.3102], ["O", "4e", 0.2991, 0.5085, 0.1505], ["O", "4e", 0.4043, 0.7018, 0.5019]], "relaxed_in": "r²SCAN", "starting_structure": "a calculated one from the Alexandria database"}, "ground_state": {"method": "r²SCAN", "program": "dft", "energy_above_hull_meV_per_atom": 32, "magnetic_order": "none"}, "notes_on_the_results": {"notes": ["Every transition is moved up by 1.21 eV, which makes the least direct gap 5.87 eV, as in HSE06. The band gap in HSE06 is 5.83 eV, and without phonons nothing is absorbed between the two.", "The transition across r²SCAN's least direct gap, at Γ, is weak: its Kane energy 2|p|²/m is 0.28 eV, as a mean over polarisations. The first transition at that point whose mean Kane energy is 1 eV or more lies 0.15 eV higher.", "Some polarisation reaches 1 per μm at 6.03 eV, and at 6.35 eV all of them do, a spread of 0.31 eV.", "Up to 13 eV, the mean ε₂, smoothed, has a peak of 3.7 at 11.7 eV.", "The onsets share the error of HSE06's gap. In our tests on crystals other than halides to which it gave 4 to 6 eV, HSE06 missed 14 measured band gaps by 0.4 eV on average, nearly always too narrow, and 28 edges of absorption by as much, either way.", "The remaining notes are on the crystal's structure and ground state.", "Learned potentials relaxed some other structures of this formula and put them higher, and DFT didn't calculate them, so one may still be lower."]}, "run_times": {"this_property": ["HSE06 single point with band energies (22 atoms, 24 k-points, bands at 3 k-points): 2.5 min on 16 vCPUs (Intel Xeon).", "r²SCAN single point with independent-particle optics, 2 runs (22 atoms, 60 k-points): 13 s (1 k-point for the optics, 38 empty bands) and 12 min (57 empty bands) on 4 vCPUs.", "Together these used 88 vCPU-minutes."]}}